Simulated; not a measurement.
{"film": "amorphous In–Zn oxide (In:Zn = 2:1)", "defect": "an oxygen vacancy", "method": "Plane-wave PAW DFT in VASP 6.6.1, with the potentials In_d, Ga_d_GW, Zn, O and H, at 450 eV, in a periodic amorphous cell of about 72 metal atoms, made self-consistent at the one k-point (¼, ¼, ¼). Each run begins with a rough one in PBEsol, which in a charged cell gives a BRMIX warning, as it starts from neutral atoms. Every run is a single point at a structure that r²SCAN relaxed in our DFT code, in a cell that a learned potential had quenched. A defect's structure is a minimum from a search about one site. It needn't be the lowest there, nor its charge the stable one. The cell has one defect for about 100 O, and a uniform background cancels any charge. Its O are matched to the perfect film's by the least movement, which also names any vacant site, and a distance from the defect is from the nearest of that site and its H. r²SCAN and LAK are meta-GGAs, and HSE06 is a screened hybrid. A shift is a core electron's binding energy, as XPS sees it, less its element's mean in the perfect cell. An initial-state shift has no hole, and is that of the depth of r²SCAN's 1s level, for the metals too. A shift with the hole comes from the cost in total energy of taking an electron from one atom's O 1s, In 3d, Ga 2p or Zn 2p shell and out of the cell, while the valence electrons relax, without spin, and the atoms and the other core electrons are held. That cost less the 1s level's depth is set against its mean over eight O, or two atoms of that metal, drawn at random from the perfect cell, and the difference is added to the initial-state shift. A defect's cell is aligned with the perfect one on the levels of the half of the atoms that lie furthest from the defect. The atoms described are any hydroxyl's O, the nearest metal to any H on metal and, where electrons are trapped, the nearby metal or pair of metals whose spheres gain most s electrons in r²SCAN. Beside an H, those must also match the metals that hold the electrons in our DFT code. If that leaves no O or no metal, the most changed one is added, which is that within 4 Å whose 1s level the defect moves most, up or down. In, Ga and Zn count as bonded to O within 2.65, 2.35 and 2.5 Å, and to H within 2.45, 2.2 and 2.25, and H to O within 1.3.", "film's_making": "The film is modelled by 8 cubic, periodic and stoichiometric cells of 168 atoms, with no surface and no hydrogen of their own. A learned potential cooled each from a melt, at 30 K/ps from 1,900 to 700 K, at no pressure. Most compositions were cooled more slowly, but those like this one then tend to crystallise. r²SCAN relaxed the cells to zero pressure, though a cube keeps a shear stress of about 1 GPa, and aged them: it put a vacancy (neutral, and +2) or a proton at each O, or a hydride beside each metal atom, relaxed, undid that and relaxed again, and kept any form that was over 0.04 eV lower with no O–O or metal–metal bond. A wider search can still find lower ones. A sputtered or ALD film isn't made so, and its structure may differ.", "known_errors": "An initial-state shift can have the wrong sign beside a defect: in our first 450 or so defects, r²SCAN's hole added 0.4 to 1.0 eV at a hydroxyl, and took 0.3 to 1.0 eV from a metal with trapped electrons, 0.2 ± 0.1 from a hydride's metal and 0.1 ± 0.2 from an O beside a vacancy. Beside a charged defect that was alone, with no free carriers, the shifts would be roughly 0.2 eV higher for each positive charge and lower for each negative one, which can be 100% of them, and that isn't added. The few drawn atoms leave the zero of the shifts with a hole unsure by about 0.04 eV, or 8% of a shift of 0.5 eV. In five defects' cells, a cutoff of 600 eV or four k-points moved r²SCAN's shifts by at most 0.01 eV, or 2% of their mean size. Between gases, such shifts were within about 5% of those of PySCF with all electrons, though each metal had only two or three gases. No larger cell was tried, and no second code has repeated a film.", "lab_check": "Against hydroxyls' measured O 1s shifts in eight crystalline hydroxides and oxyhydroxides, r²SCAN's were 14% (0.16 eV) off on average, mostly too small, which passes our bar of 25%. LAK's and HSE06's were 12% off. In amorphous InGaZnO₄, ZnGa₂O₄ and ZnAl₂O₄, seven separations of O 1s from a metal's line, less the same in that metal's own oxide, were 92% (0.23 eV) off in r²SCAN, which misses that bar, though the sources themselves scatter by 0.1 to 0.3 eV. The shifts of metal–metal bonds in GaSe and InSe had the right sign and were 33% too small, but are too few for a test. No shift at a vacancy or a hydride was checked.", "series": "XPS shifts: oxygen vacancies in amorphous In–Zn oxide (In:Zn = 2:1)", "cell": {"name": "cell 5, site 156", "atoms_with_no_defect": "In48 Zn24 O96", "side_Å": 12.98, "film's_density_g/cm³": 6.48}, "charge": "0", "metals_about_the_vacant_site_in_the_perfect_film": "In4", "atoms_within_4_Å_of_the_defect_or_described_below,_by_their_numbers_in_this_cell,_xyz_in_Å": "the vacant site: 0.00 0.00 0.00; In 41: 0.16 -1.05 -0.95; In 31: -1.30 1.35 -0.56; O 147: 2.08 -0.98 -0.10; In 16: 1.83 0.43 1.43; O 98: -0.50 -2.44 0.54; O 148: 0.03 0.51 2.57; In 2: -0.70 -1.45 2.32; O 161: 1.25 2.48 0.86; O 103: -0.49 -1.91 -2.75; O 133: -3.34 0.72 0.24; O 157: -1.81 2.80 0.85; O 110: -0.28 2.99 -1.71; O 117: -2.51 1.18 -2.35; Zn 71: -0.29 3.08 2.02; O 162: -2.73 -0.78 2.37; O 165: -2.95 -2.13 -0.99; Zn 49: -3.63 -1.18 0.58; O 149: 1.15 -2.48 2.79; Zn 50: 0.47 2.10 -3.36; Zn 70: -1.86 -3.53 -0.25", "atoms": [{"line": "O 1s of atom 147", "is": "the most changed O within 4 Å", "neighbours_(and_how_many_O_each_metal_has)": "In at 2.10 Å (3 O), In at 2.10 Å (5 O), In at 2.24 Å (6 O)", "from_the_defect_Å": 2.3, "in_the_perfect_film": "In at 2.16 Å (6 O), In at 2.19 Å (6 O), In at 2.20 Å (6 O), In at 2.39 Å (5 O)", "moved_from_there_Å": 0.51, "initial-state_shift_in_r²SCAN_eV": 0.0, "of_which_the_change_from_the_perfect_film_eV": 0.48, "shift_with_the_hole_eV": {"r²SCAN": -0.16, "LAK": -0.15, "HSE06": -0.17}}, {"line": "In 3d of atom 41", "is": "a metal with a share of the trapped electrons", "neighbours": "O at 2.10, 2.10 and 2.14 Å; nearest metal In at 2.84 Å", "from_the_defect_Å": 1.42, "in_the_perfect_film": "O at 2.13, 2.15, 2.19, 2.20, 2.35 and 2.38 Å; nearest metal In at 2.98 Å", "moved_from_there_Å": 0.9, "s_electrons_gained_in_r²SCAN": 0.14, "initial-state_shift_in_r²SCAN_eV": 0.54, "of_which_the_change_from_the_perfect_film_eV": 0.42, "shift_with_the_hole_eV": {"r²SCAN": 0.15, "LAK": 0.11, "HSE06": 0.12}}, {"line": "In 3d of atom 31", "is": "a metal with a share of the trapped electrons", "neighbours": "O at 2.09, 2.16, 2.25 and 2.28 Å; nearest metal In at 2.84 Å", "from_the_defect_Å": 1.96, "in_the_perfect_film": "O at 2.07, 2.07, 2.11, 2.20 and 2.22 Å; nearest metal Zn at 3.23 Å", "moved_from_there_Å": 0.14, "s_electrons_gained_in_r²SCAN": 0.1, "initial-state_shift_in_r²SCAN_eV": 0.34, "of_which_the_change_from_the_perfect_film_eV": 0.34, "shift_with_the_hole_eV": {"r²SCAN": -0.09, "LAK": -0.11, "HSE06": -0.14}}], "other_atoms_within_4_Å": {"columns": "the atom (and its neighbours), its distance from the defect in Å, its initial-state shift in r²SCAN, and the change in that from the perfect film, in eV", "rows": ["In 16 (5 O, was 6 O) 2.36 0.40 0.37", "O 98 (In2Zn2) 2.55 0.12 0.40", "O 148 (In3, was In3Zn) 2.62 0.34 0.34", "In 2 (5 O, was 6 O) 2.83 -0.01 -0.03", "O 161 (In2Zn2) 2.90 0.10 0.31", "O 103 (In3) 3.38 0.32 0.15", "O 133 (In3Zn) 3.42 -0.37 0.00", "O 157 (In3Zn) 3.44 -0.16 0.01", "O 110 (In2Zn2) 3.45 0.56 -0.07", "O 117 (In4) 3.63 0.37 -0.05", "Zn 71 (4 O, was 5 O) 3.70 0.17 0.17", "O 162 (In3Zn) 3.70 0.18 -0.04", "O 165 (In2Zn2) 3.77 0.17 -0.06", "Zn 49 (4 O) 3.86 -0.22 -0.03", "O 149 (In3Zn) 3.91 -0.39 0.11", "Zn 50 (4 O) 3.99 0.18 0.01", "Zn 70 (4 O) 4.00 -0.08 0.14"]}, "initial-state_shifts_in_r²SCAN_of_the_cell's_95_O": {"mean_change_from_the_perfect_film_of_the_12_within_4_Å_eV": 0.13, "greatest_eV": {"here": 0.69, "at_the_same_sites_in_the_perfect_film": 0.73}, "number_over_+0.8_eV": {"here": 0, "at_the_same_sites_in_the_perfect_film": 0}}, "mean_seconds_for_one_hole_on_16_vCPUs,_with_the_last_two_starting_from_r²SCAN's_orbitals": {"the start in PBEsol": 192, "r²SCAN": 455, "LAK": 395, "HSE06": 2649}, "run_times": ["r²SCAN ground state, with core levels and field gradients, in VASP, 2 runs (167 to 168 atoms): 782 to 785 s each on 16 vCPUs (AMD EPYC).", "single points with a core hole in r²SCAN, then LAK, then HSE06, in VASP, 3 runs (167 atoms): 3,114 to 4,159 s each on 16 vCPUs (AMD EPYC, Intel Xeon).", "LAK ground state, with core levels and field gradients, in VASP (167 atoms): 836 s on 16 vCPUs (AMD EPYC).", "HSE06 ground state, with core levels and field gradients, in VASP (167 atoms): 3,178 s on 16 vCPUs (AMD EPYC)."]}